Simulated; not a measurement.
{"subject": "A step of wet etching: the Si–H bond of SiH(SiH₃)₂–H, attacked in water by HF with acetic acid, with 3 further water molecules", "context": "The cluster is a free molecule that stands for one site of silicon, with no lattice to hold it. The etchant is met in HF diluted with acetic acid. Clusters and etchants are crossed systematically, so this needn't be a workable etch, and one step's rate isn't a film's etch rate.", "cluster_smiles": "[SiH3][SiH:1]([SiH3])[H:2]", "etchant_smiles": "[FH:3].CC(O)=O", "numbered_atoms": "1 is the centre, 2 leaves it, and 3 or an atom like it attacks. Protons on N, O, S and halogens are free to move, so the names are of the starting forms.", "total_charge": 0, "method": {"search": "A learned potential (OrbMol-v2), with a correction for the solvent that we fitted to DFT, searched at random for the complexes, intermediates and saddles, with protons passing directly or by way of the other molecules. It kept only paths on which the named etchant breaks the named bond, though a water may bind the centre too, and which leave the cluster's other bonds whole. So an attack by another of the molecules, on another bond or on a capping group may be faster. Most of that search ran on a quicker network that we taught to copy the potential, which then refined the lowest. All structures are closed shells, so no path by way of radicals, or of the solid's own electrons and holes, was searched.", "structures_and_vibrations": "B3LYP-D4 in PySCF, in a C-PCM continuum of water with SMD's radii (but at least 2 Å for metals), then converged the lowest candidates, followed each saddle downhill to both its ends by relaxations in short steps, and gave the vibrations, by differences of its forces. Its basis is def2-SVP on H to F, and def2-TZVP on heavier atoms without the main groups' f functions, with diffuse functions on N, chalcogens and halogens. Every structure, vibration and energy here is from DFT or beyond. ", "energies": "Final energies are single points by PySCF, in the def2-TZVPD basis with density fitting, in SMD's continuum of water at 25 °C, with SMD18's radii for Br and I and at least 2 Å for each metal. Elements past Kr have def2's scalar-relativistic core potentials, and there is no other relativity, no spin–orbit coupling and no counterpoise correction. The second continuum is C-PCM, with 1.2 times the van der Waals radii (1.32 Å for H, and at least 2.4 Å for metals) and no surface tensions. The values in a vacuum are on the same structures. There most ions with two or more negative charges don't bind their last electrons, which only the basis holds in. CCSD(T) is a composite estimate of its basis limit in a vacuum, with ωB97M-V's solvation energy added: Hartree–Fock in quadruple zeta, MP2's correlation extrapolated from triple and quadruple zeta (both by PySCF), and Psi4's DLPNO-CCSD(T) less its local MP2 in triple zeta, with its normal cut-offs, but for a tight one on pairs and looser ones on triples. The bases are jun-cc-pV(n+d)Z for H, B to F and Al to Cl, cc-pwCVnZ for the d block, and aug-cc-pwCVnZ less its highest diffuse shell for the heavier p block, with core potentials from Cu on. The d block's outer cores and the heavier p block's d shells are correlated, and other cores are frozen. On 14 small reactions of ours, the local approximation was 0.014 eV (0.6% of their mean size) from canonical CCSD(T) on average, and at most 0.04 eV (3%), and bound every complex a little too weakly.", "charges_and_bond_orders": "Charges, Wiberg's bond orders (both in intrinsic atomic orbitals) and frontier levels are ωB97M-V's in SMD. Atoms are numbered by their lines in that point's own structure, and angles are in degrees.", "free_energies": "A free energy adds to each method's energy the zero-point and thermal terms of a rigid rotor and harmonic oscillator, with Grimme's free-rotor entropy for soft modes, at 1 mol/L. Each state is the lowest arrangement that was found for it, with no symmetry number or entropy of conformers, so values are for one bond. Changes of conformer and of hydrogen bonds, the moves of protons away from an intermediate's centre or within the reactants' and products' complexes, and a metal's uptake of water are all taken to be fast.", "barriers_and_rates": "The barrier is the largest rise in free energy along the path, from the separate reactants, their complex, or any intermediate that is reached before that rise's top. B3LYP-D4, with estimated thermal terms, judges which minima off the path are so reached. But where such a minimum seemed deep enough to raise the barrier, and its way in lay within about 30 kJ/mol of that top, ωB97M-V at 25 °C settles it for all methods. Every method's barrier is along the path that is lowest by ωB97M-V, which needn't be its own lowest. Rates are Eyring's, with no tunnelling or recrossing. The continuum is that of pure water at 25 °C at every temperature, which is a rough stand-in for a hot or concentrated bath, and its own entropy is counted in the energy. Bringing molecules together costs a gas's entropy here, so a barrier from the separate reactants probably grows too fast with temperature, by roughly 15 kJ/mol in 100 K, and these rates give no reliable activation energy."}, "known_errors": "These calculations missed their check against measurements, in every method. On 31 measured rates of molecules in water, ωB97M-V's barriers are 13 kJ/mol (17%) off on average, which is over a hundredfold in rate. It orders 49 of 53 clearly different pairs of molecules' rates rightly, but its differences are about as far off as the measured ones are large. Against 19 etch rates of Si, Ge and their compounds, each taken as one site's barrier, it's 27 kJ/mol (30%) off, and orders only 16 of 21 clear pairs rightly, so it doesn't predict selectivities. Its 22 activation energies are 30 kJ/mol (51%) too low on average. No molecule tested an oxidation, fluoride's attack on Si, or any bond of Si or Ge but Si–O, and nothing tested HfO₂, ZrO₂, a low-k film or any III–V compound but AlN. For Si–Si and Si–H bonds, ωB97M-V's barriers are 4 kJ/mol (5%) off on average against five etch rates of silicon, in baths with no oxidant. In our own tests, three new searches in place of the one, with an earlier and less thorough way of following them up, moved 102 barriers by 4 kJ/mol (6%) on average, 13 of them by over 10, and by at most 26. Converging and vibrating the structures again in a triple-zeta basis on every atom moved 21 smaller cases' barriers by 1.2 kJ/mol (1.4%) on average, and by at most 4. The forces leave out the grid's response. Adding it, on a finer grid, moved 34 structures' free energies by 0.3 kJ/mol on average (0.4% of a typical barrier), and by at most 3.", "separate_reactants": {"about": "The zero of every level is the cluster alone at 1 mol/L, and the etchant together with its waters at 1 mol/L, each in the continuum. That leaves out the coming together of C₂H₄O₂ and HF from a dilute bath, whose free energy is +5 kJ/mol by ωB97M-V at 1 mol/L, from three waters round each.", "cluster": {"centre": "Si2", "centre's_charge": 0.2, "centre's_neighbours": [{"atoms": "Si2–H7", "group": "H, which leaves", "length_ang": 1.489, "bond_order": 0.96, "charge": -0.11}, {"atoms": "Si2–Si1", "group": "SiH₃", "length_ang": 2.347, "bond_order": 1.01, "charge": 0.4, "angle_from_the_leaving_atom": 110}, {"atoms": "Si2–Si3", "group": "SiH₃", "length_ang": 2.348, "bond_order": 1.01, "charge": 0.4, "angle_from_the_leaving_atom": 110}, {"atoms": "Si2–H8", "group": "H", "length_ang": 1.489, "bond_order": 0.96, "charge": -0.11, "angle_from_the_leaving_atom": 108}], "highest_filled_eV": -9.796, "lowest_empty_eV": 1.121}, "etchant_with_its_waters": {"molecules": "C₂H₄O₂ + HF + 3 H₂O", "highest_filled_eV": -10.749}}, "mechanism": "associative: the centre takes a new group, and the bond breaks afterwards", "lowest_path_found": [{"point": "the reactants' complex", "molecules": "C₂H₄O₂ + Si₃H₈ + HF + 3 H₂O", "free_energy_at_25_C_kJ_per_mol": {"ωB97M-V": 30.4, "PBE0-D3(BJ)": 30.6, "r²SCAN-D4": 31.6, "LC-ωPBE-D3(BJ)": 29.4, "ωB97M-V in C-PCM": 36.2}, "energy_without_thermal_terms_by_ωB97M-V_kJ_per_mol": -21.6, "centre": "Si2", "centre's_charge": 0.19, "centre's_neighbours": [{"atoms": "Si2–H4", "group": "H, which leaves", "length_ang": 1.484, "bond_order": 0.96, "charge": -0.12}, {"atoms": "Si2–Si1", "group": "SiH₃", "length_ang": 2.347, "bond_order": 1.01, "charge": 0.39, "angle_from_the_leaving_atom": 111}, {"atoms": "Si2–Si3", "group": "SiH₃", "length_ang": 2.347, "bond_order": 1.0, "charge": 0.4, "angle_from_the_leaving_atom": 109}, {"atoms": "Si2–H16", "group": "H", "length_ang": 1.488, "bond_order": 0.96, "charge": -0.11, "angle_from_the_leaving_atom": 108}]}, {"point": "saddle 1", "what": "Between the two ends of its descents, Si2–F5 forms, H20 moves from O11 to O9, H24 moves from O8 to O10 and H28 moves from F5 to O11.", "unstable_mode_per_cm": "313i", "that_mode_mostly_changes": ["O10–H24", "O8–H24"], "free_energy_at_25_C_kJ_per_mol": {"ωB97M-V": 81.0, "PBE0-D3(BJ)": 81.4, "r²SCAN-D4": 74.7, "LC-ωPBE-D3(BJ)": 81.0, "ωB97M-V in C-PCM": 96.1}, "energy_without_thermal_terms_by_ωB97M-V_kJ_per_mol": 28.6, "note": "By ωB97M-V, with the thermal terms, it lies under a neighbouring minimum, and so is no barrier from that side.", "centre": "Si2", "centre's_charge": 0.41, "centre's_neighbours": [{"atoms": "Si2–H4", "group": "H, which leaves", "length_ang": 1.582, "bond_order": 0.73, "charge": -0.28}, {"atoms": "Si2–Si1", "group": "SiH₃", "length_ang": 2.347, "bond_order": 0.98, "charge": 0.36, "angle_from_the_leaving_atom": 91}, {"atoms": "Si2–Si3", "group": "SiH₃", "length_ang": 2.347, "bond_order": 0.98, "charge": 0.35, "angle_from_the_leaving_atom": 91}, {"atoms": "Si2–F5", "group": "F", "length_ang": 1.942, "bond_order": 0.25, "charge": -0.68, "hydrogen_bonds_accepted": 1, "angle_from_the_leaving_atom": 178}, {"atoms": "Si2–H16", "group": "H", "length_ang": 1.491, "bond_order": 0.92, "charge": -0.15, "angle_from_the_leaving_atom": 92}], "other_changing_bonds": [{"atoms": "O8–H24", "length_ang": 1.142, "bond_order": 0.48}, {"atoms": "O9–H20", "length_ang": 1.072, "bond_order": 0.57}, {"atoms": "O10–H24", "length_ang": 1.283, "bond_order": 0.35}, {"atoms": "O11–H20", "length_ang": 1.417, "bond_order": 0.25}]}, {"point": "intermediate 1", "what": "an adduct", "molecules": "Si₃H₈F⁻ + C₂H₄O₂ + H₃O⁺ + 2 H₂O", "free_energy_at_25_C_kJ_per_mol": {"ωB97M-V": 84.0, "PBE0-D3(BJ)": 84.9, "r²SCAN-D4": 79.6, "LC-ωPBE-D3(BJ)": 84.9, "ωB97M-V in C-PCM": 102.8}, "energy_without_thermal_terms_by_ωB97M-V_kJ_per_mol": 24.1, "centre": "Si2", "centre's_charge": 0.43, "centre's_neighbours": [{"atoms": "Si2–H4", "group": "H, which leaves", "length_ang": 1.592, "bond_order": 0.71, "charge": -0.29}, {"atoms": "Si2–Si1", "group": "SiH₃", "length_ang": 2.347, "bond_order": 0.97, "charge": 0.36, "angle_from_the_leaving_atom": 90}, {"atoms": "Si2–Si3", "group": "SiH₃", "length_ang": 2.347, "bond_order": 0.97, "charge": 0.35, "angle_from_the_leaving_atom": 90}, {"atoms": "Si2–F5", "group": "F", "length_ang": 1.908, "bond_order": 0.27, "charge": -0.68, "hydrogen_bonds_accepted": 1, "angle_from_the_leaving_atom": 178}, {"atoms": "Si2–H16", "group": "H", "length_ang": 1.492, "bond_order": 0.92, "charge": -0.15, "angle_from_the_leaving_atom": 91}]}, {"point": "saddle 2", "what": "Between the two ends of its descents, Si2–H4 breaks, H25 moves from O10 to O12 and H29 moves from O12 to H4.", "unstable_mode_per_cm": "821i", "that_mode_mostly_changes": ["H4–H29", "O12–H29", "Si2–H4"], "free_energy_at_25_C_kJ_per_mol": {"ωB97M-V": 80.7, "PBE0-D3(BJ)": 76.5, "r²SCAN-D4": 67.8, "LC-ωPBE-D3(BJ)": 81.0, "ωB97M-V in C-PCM": 92.4}, "energy_without_thermal_terms_by_ωB97M-V_kJ_per_mol": 36.2, "note": "By ωB97M-V, with the thermal terms, it lies under a neighbouring minimum, and so is no barrier from that side.", "centre": "Si2", "centre's_charge": 0.55, "centre's_neighbours": [{"atoms": "Si2–H4", "group": "H, which leaves", "length_ang": 1.752, "bond_order": 0.42, "charge": -0.29}, {"atoms": "Si2–Si1", "group": "SiH₃", "length_ang": 2.34, "bond_order": 0.97, "charge": 0.35, "angle_from_the_leaving_atom": 83}, {"atoms": "Si2–Si3", "group": "SiH₃", "length_ang": 2.341, "bond_order": 0.97, "charge": 0.37, "angle_from_the_leaving_atom": 80}, {"atoms": "Si2–F5", "group": "F", "length_ang": 1.769, "bond_order": 0.39, "charge": -0.64, "hydrogen_bonds_accepted": 1, "angle_from_the_leaving_atom": 178}, {"atoms": "Si2–H16", "group": "H", "length_ang": 1.483, "bond_order": 0.92, "charge": -0.15, "angle_from_the_leaving_atom": 87}], "other_changing_bonds": [{"atoms": "H4–H29", "length_ang": 1.089, "bond_order": 0.3}, {"atoms": "O10–H25", "length_ang": 1.5, "bond_order": 0.21}, {"atoms": "O12–H25", "length_ang": 1.04, "bond_order": 0.63}, {"atoms": "O12–H29", "length_ang": 1.148, "bond_order": 0.5}]}, {"point": "the products' complex", "molecules": "Si₃H₇F + C₂H₄O₂ + H₂ + 3 H₂O", "free_energy_at_25_C_kJ_per_mol": {"ωB97M-V": -36.1, "PBE0-D3(BJ)": -14.8, "r²SCAN-D4": -25.0, "LC-ωPBE-D3(BJ)": -28.4, "ωB97M-V in C-PCM": -32.6}, "energy_without_thermal_terms_by_ωB97M-V_kJ_per_mol": -67.8, "centre": "Si2", "centre's_charge": 0.69, "centre's_neighbours": [{"atoms": "Si2–H4", "group": "H₂, which leaves", "length_ang": 3.642, "bond_order": 0, "charge": 0.0}, {"atoms": "Si2–Si1", "group": "SiH₃", "length_ang": 2.347, "bond_order": 0.98, "charge": 0.36}, {"atoms": "Si2–Si3", "group": "SiH₃", "length_ang": 2.346, "bond_order": 0.97, "charge": 0.39}, {"atoms": "Si2–F5", "group": "F", "length_ang": 1.693, "bond_order": 0.52, "charge": -0.6, "hydrogen_bonds_accepted": 1}, {"atoms": "Si2–H16", "group": "H", "length_ang": 1.477, "bond_order": 0.93, "charge": -0.14}]}], "barrier": {"at_25_C_kJ_per_mol": {"ωB97M-V": 84.0, "PBE0-D3(BJ)": 84.9, "r²SCAN-D4": 79.6, "LC-ωPBE-D3(BJ)": 84.9, "ωB97M-V in C-PCM": 102.8}, "range_over_the_methods_kJ_per_mol": 23.2, "that_range_as_percent_of_ωB97M-V's_barrier": 28, "by_ωB97M-V_it_runs": "from the separate reactants to intermediate 1", "its_parts_by_ωB97M-V_kJ_per_mol": {"energy_in_a_vacuum": 88.5, "the_continuum": -64.4, "zero_point_energy": 5.5, "thermal_enthalpy": 0.5, "minus_T_times_entropy": 53.9}, "the_same_rise_by_the_structures'_B3LYP-D4_kJ_per_mol": 102.3}, "rates": [{"celsius": 25, "barrier_by_ωB97M-V_kJ_per_mol": 84.0, "log10_of_the_rate_per_second_with_1_mol_per_L_of_etchant_with_its_parts_together": {"ωB97M-V": -1.9, "PBE0-D3(BJ)": -2.1, "r²SCAN-D4": -1.2, "LC-ωPBE-D3(BJ)": -2.1, "ωB97M-V in C-PCM": -5.2}}, {"celsius": 80, "barrier_by_ωB97M-V_kJ_per_mol": 94.2, "log10_of_the_rate_per_second_with_1_mol_per_L_of_etchant_with_its_parts_together": {"ωB97M-V": -1.1, "PBE0-D3(BJ)": -1.2, "r²SCAN-D4": -0.4, "LC-ωPBE-D3(BJ)": -1.2, "ωB97M-V in C-PCM": -3.8}}], "net_reaction": {"about": "That bond's reaction with the neutral reagent, between separate molecules in the continuum with no explicit water, each at 1 mol/L but for water, which is pure. Against eight measured equilibria, ωB97M-V's net reactions are 28 kJ/mol (109%) too favourable for the four in which HF replaces a borate's OH, and 6 (47%) off on average for the rest. Against the NBS tables (Wagman et al., J. Phys. Chem. Ref. Data 11, Suppl. 2, 1982), ωB97M-V in SMD hydrates a lone HF 14 kJ/mol (43%) too weakly, and a water 4 kJ/mol (16%) too strongly, which by itself makes the side with HF too high.", "smiles": "F + [SiH3][SiH2][SiH3] >> F[SiH]([SiH3])[SiH3] + [H][H]", "free_energy_at_25_C_kJ_per_mol": {"ωB97M-V": -73.3, "PBE0-D3(BJ)": -63.7, "r²SCAN-D4": -78.0, "LC-ωPBE-D3(BJ)": -67.9, "CCSD(T)": -70.8, "ωB97M-V in C-PCM": -77.9}, "energy_without_thermal_terms_by_ωB97M-V_kJ_per_mol": -69.1}, "starts_in_the_search": 8675, "series": ["Si–H, with H or SiH₃ on the centre, in which what changes is the number of SiH₃ groups on the centre", "MH–H with two M′H₃ groups, in which what changes is the elements M and M′", "SiH(SiH₃)₂–H with each etchant"], "structures_ang": {"the separate cluster": ["Si 0.111 -1.782 0.814", "Si -0.860 0.305 0.353", "Si 0.521 1.559 -1.073", "H 0.327 -2.533 -0.451", "H 1.427 -1.596 1.481", "H -0.759 -2.597 1.703", "H -2.189 0.105 -0.289", "H -1.071 1.049 1.626", "H -0.070 2.893 -1.359", "H 0.709 0.839 -2.360", "H 1.854 1.757 -0.445"], "the reactants' complex": ["Si -1.947 -1.820 -0.525", "Si -1.582 0.399 -1.195", "Si -1.270 0.486 -3.520", "H -0.386 0.964 -0.522", "F -0.165 3.183 1.662", "C 2.369 -1.457 -1.633", "C 2.070 -0.719 -0.362", "O 1.327 -1.409 0.482", "O 2.459 0.428 -0.144", "O -1.781 1.057 2.424", "O 0.500 -0.364 2.766", "O 1.822 1.891 2.038", "H -3.318 -2.229 -0.937", "H -0.981 -2.733 -1.188", "H -1.837 -1.987 0.947", "H -2.759 1.232 -0.825", "H -0.100 -0.344 -3.909", "H -1.033 1.879 -3.986", "H -2.470 -0.043 -4.223", "H 0.713 2.644 1.799", "H 3.143 -0.936 -2.208", "H 2.674 -2.490 -1.414", "H 1.442 -1.505 -2.229", "H 1.071 -0.920 1.326", "H -1.341 1.890 2.154", "H -2.250 1.275 3.244", "H 0.464 -1.000 3.496", "H -0.399 0.057 2.706", "H 1.479 1.141 2.578", "H 2.085 1.429 1.199"], "saddle 1": ["Si 0.932 -2.127 1.456", "Si -0.590 -2.366 -0.315", "Si -1.524 -0.600 -1.547", "H -1.806 -2.347 0.698", "F 0.884 -2.445 -1.577", "C 0.522 3.321 -0.550", "C 1.095 1.947 -0.639", "O 0.802 1.043 0.198", "O 1.892 1.686 -1.605", "O -0.785 1.553 1.959", "O 2.712 -0.654 -1.794", "O -2.543 -0.399 2.243", "H 2.335 -1.805 1.076", "H 0.987 -3.413 2.216", "H 0.490 -1.096 2.434", "H -0.905 -3.753 -0.761", "H -2.635 -1.133 -2.394", "H -0.597 0.108 -2.473", "H -2.140 0.431 -0.669", "H 2.220 0.667 -1.651", "H 0.979 3.985 -1.292", "H -0.563 3.250 -0.727", "H 0.666 3.714 0.467", "H 0.047 1.312 1.012", "H -1.451 0.805 2.061", "H -1.298 2.349 1.742", "H 3.110 -0.770 -2.671", "H 1.992 -1.349 -1.720", "H -2.297 -1.165 1.675", "H -2.531 -0.751 3.148"], "intermediate 1": ["Si 0.944 -2.125 1.453", "Si -0.583 -2.339 -0.318", "Si -1.503 -0.554 -1.533", "H -1.795 -2.281 0.712", "F 0.850 -2.470 -1.571", "C 0.516 3.313 -0.591", "C 1.114 1.941 -0.639", "O 0.846 1.062 0.197", "O 1.917 1.707 -1.639", "O -0.851 1.501 1.995", "O 2.753 -0.709 -1.833", "O -2.485 -0.389 2.254", "H 2.352 -1.827 1.071", "H 0.981 -3.413 2.212", "H 0.522 -1.089 2.435", "H -0.961 -3.721 -0.736", "H -2.632 -1.070 -2.368", "H -0.579 0.141 -2.471", "H -2.099 0.484 -0.648", "H 2.234 0.725 -1.675", "H 1.075 4.018 -1.218", "H -0.518 3.239 -0.968", "H 0.470 3.667 0.448", "H -0.149 1.321 1.235", "H -1.523 0.696 2.089", "H -1.362 2.291 1.742", "H 3.132 -0.844 -2.715", "H 2.024 -1.384 -1.746", "H -2.245 -1.150 1.666", "H -2.446 -0.745 3.157"], "saddle 2": ["Si -1.280 -0.249 -1.294", "Si -0.107 -1.898 -0.118", "Si -0.817 -4.116 -0.345", "H -1.529 -1.864 0.906", "F 1.316 -1.990 -1.166", "C 0.440 3.659 -0.474", "C 1.233 2.388 -0.531", "O 1.203 1.526 0.350", "O 1.948 2.239 -1.627", "O -0.509 1.619 2.433", "O 3.098 -0.087 -1.848", "O -1.847 -0.528 2.670", "H -0.505 0.402 -2.387", "H -1.773 0.825 -0.391", "H -2.481 -0.874 -1.918", "H 0.680 -1.526 1.084", "H -0.801 -4.806 0.976", "H -0.004 -4.944 -1.283", "H -2.223 -4.139 -0.837", "H 2.405 1.329 -1.656", "H 0.170 3.898 0.562", "H 0.992 4.488 -0.937", "H -0.486 3.504 -1.053", "H 0.112 1.617 1.656", "H -1.289 0.344 2.561", "H -1.108 2.366 2.280", "H 2.466 -0.793 -1.578", "H 3.858 -0.186 -1.253", "H -1.658 -1.208 1.766", "H -1.502 -0.996 3.452"], "the products' complex": ["Si -0.216 -1.585 0.637", "Si 0.994 0.344 1.208", "Si 1.422 0.664 3.492", "H 1.978 -2.680 2.983", "F 2.521 0.046 0.540", "C -2.039 -0.538 -3.206", "C -0.742 0.060 -2.748", "O -0.651 1.130 -2.149", "O 0.318 -0.665 -3.056", "O -2.551 1.757 -0.221", "O 2.645 0.249 -2.251", "O -1.283 0.986 2.057", "H -1.367 -1.266 -0.245", "H -0.743 -2.220 1.873", "H 0.650 -2.572 -0.061", "H 0.638 1.578 0.478", "H 2.836 0.341 3.822", "H 0.542 -0.212 4.307", "H 1.170 2.078 3.880", "H 2.710 0.200 -1.277", "H -2.071 -0.507 -4.307", "H -2.095 -1.593 -2.902", "H -2.887 0.025 -2.798", "H -1.922 1.588 -0.960", "H -1.805 1.272 1.263", "H -2.730 2.709 -0.253", "H 1.179 -0.244 -2.727", "H 2.784 1.186 -2.464", "H 2.569 -2.501 2.538", "H -1.854 0.373 2.545"]}, "run_times": ["search by a learned potential (OrbMol-v2) plus a model of solvation (30 atoms): 754 s on 32 vCPUs (AMD EPYC).", "convergence of saddles, with the descents to their ends, by B3LYP-D4 in C-PCM water, in PySCF, 3 runs (30 atoms): 759 to 1,500 s each on 8 vCPUs (AMD EPYC, Intel Xeon).", "relaxation of the lowest candidates by B3LYP-D4 in C-PCM water, in PySCF, 3 runs (30 atoms): 414 to 546 s each on 8 vCPUs (AMD EPYC, Intel Xeon).", "vibrations by B3LYP-D4 in C-PCM water, in PySCF, 5 runs (30 atoms): 595 to 728 s each on 32 vCPUs (AMD EPYC, Intel Xeon).", "search by a learned potential (OrbMol-v2) plus a model of solvation, 3 runs (11 to 19 atoms): 21 to 799 s each on 16 vCPUs (AMD EPYC).", "relaxation of the lowest candidates by B3LYP-D4 in C-PCM water, in PySCF, 5 runs (2 to 19 atoms): 12 to 205 s each on 4 vCPUs (AMD EPYC, Intel Xeon).", "vibrations by B3LYP-D4 in C-PCM water, in PySCF, 4 runs (2 to 11 atoms): 4 to 182 s each on 4 vCPUs (AMD EPYC).", "vibrations by B3LYP-D4 in C-PCM water, in PySCF (19 atoms): 214 s on 16 vCPUs (AMD EPYC).", "search by a learned potential (OrbMol-v2) plus a model of solvation, 2 runs (2 atoms): 11 to 13 s each on 4 vCPUs (AMD EPYC).", "def2-TZVPD single points in PySCF, in four functionals in SMD water, and in ωB97M-V also in C-PCM and a vacuum, 10 runs (2 to 30 atoms): 5 to 1,475 s each on 4 vCPUs (AMD EPYC, Intel Xeon)."]}